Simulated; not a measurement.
{"formula": "NaBa4Bi3O12", "space_group": "Im-3m", "property": "lattice thermal conductivity", "of": {"temperature_K": 300}, "method": {"name": "harmonic phonons by finite displacements in r²SCAN", "program": "Our DFT code for the forces and phonopy 4.13 for the interpolation, with our own scripts for the force constants and sums", "known_error": "In our tests of r²SCAN, 11 of 136 crystals with a measured structure had an imaginary mode, and in 7 crystals whose lowest mode was at 20i to 73i cm⁻¹, VASP's lay within 9 cm⁻¹ of it."}, "notes": ["The vibrations are calculated without spin–orbit coupling, which can shift them with such heavy atoms.", "The remaining notes are on the crystal's structure and ground state.", "The gap in r²SCAN is typically 20 to 30% too narrow, by our tests."], "caution": "Some of these results are doubtful; see the notes after them.", "values": {"conductivity_W_per_m_K": null}, "structure": {"cell": {"a": 8.559}, "sites": [["Na", "2a", 0, 0, 0], ["Ba", "8c", 0.25, 0.25, 0.25], ["Bi", "6b", 0, 0.5, 0.5], ["O", "12d", 0.25, 0, 0.5], ["O", "12e", 0.2663, 0, 0]], "relaxed_in": "r²SCAN", "starting_structure": "a calculated one from the Materials Project"}, "ground_state": {"method": "r²SCAN", "program": "our DFT code", "energy_above_hull_meV_per_atom": 0, "magnetic_order": "none"}, "notes_on_the_results": {"notes": ["No conductivity was calculated, since the Boltzmann equation needs every phonon to be real.", "There are imaginary modes at 3 of the 3 wavevectors that were calculated. The lowest calculated mode is 106i cm⁻¹ at H. It has 100% of its kinetic energy on O. O moves furthest. So the crystal would distort at 0 K, unless zero-point motion prevents it. Heat can make such a structure stable, which harmonic phonons can't show."]}, "run_times": {"this_property": ["Our DFT code, r²SCAN single point (20 atoms, 128 k-points): 17 s on 4 vCPUs (AMD EPYC).", "Our DFT code, r²SCAN single point, 19 runs: from 15 s (20 atoms, 128 k-points) to 49 s (40 atoms, 64 k-points) on 16 vCPUs (AMD EPYC), summing to 11 min.", "Our DFT code, r²SCAN DFPT permittivity and Born charges with their ground state (20 atoms, 5×5×5 k-mesh, further k-points of its own for the field's response): 38 s on 16 vCPUs (AMD EPYC).", "phonopy, phonon spectrum and thermal properties from given force constants (20 atoms): 2 s on 4 vCPUs (AMD EPYC).", "phonopy, phonon density of states from given force constants (20 atoms): 1 s on 4 vCPUs (AMD EPYC).", "Together these used 3.2 vCPU-hours."]}}